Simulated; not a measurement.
{"formula": "SrNiRuO6", "space_group": "C2", "property": "surface energy and band edges", "of": {"face": "(1 1 -1)", "terminations": ["0.5 O (out of 2 O), with 2 O at 1.29 Å and Ni at 1.78 Å beneath it as cut", "1.5 O (out of 2 O), with Ru at 0.51 Å beneath it as cut"]}, "method": {"name": "r²SCAN+U (U = 2.4 eV on Ni) on a slab, with HSE06 for the band edges that are marked so", "program": "dft", "known_error": "Magnets with a gap are untested, and on ten faces of other crystals ionisation energies were on average 0.8 eV too low in r²SCAN and 0.4 eV off in HSE06, and up to 1.7 and 1.1 too low. No slab in those tests had a U."}, "notes": ["The slab was started in the crystal's magnetic order, and no other was tried at the face.", "The band edges given are the crystal's own.", "The surface stress is rough: in our test on one face of a metal, it went from 0.8 to 1.9 N/m with the mesh and the thickness.", "The moments are sizes, for each element's outermost atoms, however deep those lie. Each is within a sphere whose radius is about 0.4 of its atom's shortest bond, so a change in that bond at the face changes the value by that alone.", "The cut shares one plane's atoms unevenly between the two sides, and a face that ends in a whole plane can have very different values.", "The cut breaks 4.4 Ni–O (1.85 to 1.86 Å), 4.4 Ru–O (1.89 to 1.95 Å) and 4.4 Sr–O (2.53 Å) bonds per nm², for the two new faces together.", "The slab's two sides differ, so its energy and stress are their means, and any pair of numbers is in the order of the terminations.", "With a U, the d or f electrons at a face may have several states, and no other was sought.", "The slab is bare and stoichiometric. A learned potential (PET-OMat) chose its cut and starting positions, from which r²SCAN+U relaxed it, with its middle held. A reconstruction may have been missed.", "The remaining notes are on the crystal's structure and ground state.", "r²SCAN+U can choose the wrong magnetic order, or give one to a crystal that really has none."], "caution": "Some of these results are doubtful; see the notes after them.", "values": {"mean_surface_energy_J_per_m2": 0.55, "ionisation_energy_eV": [5.77, 5.66], "electron_affinity_eV": [5.58, 5.46], "ionisation_energy_hse06_eV": [6.95, 6.62], "electron_affinity_hse06_eV": [5.55, 5.21], "work_function_eV": [5.64, 5.52], "mean_tensile_surface_stress_averaged_over_directions_N_per_m": 0.5, "outer_atoms_move_out_from_slab_middle_A": [{"O": -0.29}, {"O": {"least": -0.12, "greatest": 0.69}}], "moment_within_spheres_of_topmost_atoms_μB": [{"Ru": 0.94}, {"Ru": {"least": 0.07, "greatest": 0.72}}], "their_moment_within_spheres_in_the_crystal_μB": [{"Ru": 0.95}, {"Ru": 0.95}]}, "structure": {"cell": {"a": 4.941, "b": 8.76, "c": 5.373, "beta": 91.28}, "sites": [["Sr", "2a", 0, 0, 0], ["Ni", "2b", 0, 0.3349, 0.5], ["Ru", "2b", 0, 0.6626, 0.5], ["O", "4c", 0.1197, 0.4965, 0.3062], ["O", "4c", 0.1898, 0.8134, 0.3028], ["O", "4c", 0.1877, 0.1983, 0.3045]], "relaxed_in": "r²SCAN+U (U = 2.4 eV on Ni)", "starting_structure": "a calculated one from the Alexandria database", "slab": {"atoms": 108, "thickness_A": 20.3, "surface_cell": {"a": 7.22, "b": 10.06, "gamma": 70.8}}}, "ground_state": {"method": "r²SCAN+U", "program": "dft", "energy_above_hull_meV_per_atom": 74, "magnetic_order": "ferromagnetic", "kind_of_order_is_decided_in_this_method": false}, "notes_on_the_results": {"notes": ["Relaxing forms new O–O bonds of 1.20 Å.", "It moves O atoms by up to 1.3 Å, so the values are of a face that has rearranged, and may no longer end as it was cut.", "The slab has no gap. That may be because its faces have states of their own or charge passes between them, but also because its d or f electrons have filled other orbitals than in the crystal, so all its values are doubtful.", "The band edges in HSE06 rest on its gap for the crystal, of 1.40 eV. If this gap lies between the filled and the empty d levels of Ni, HSE06 may overstate it, since in pyrite it sets such levels over 1 eV farther apart than GW does (Zhang and Jiang, 2021, Front. Chem. 9, 747972).", "HSE06 was run on a mesh that is coarse for a slab with no gap, so its band edges are less sure.", "The surface stress isn't converged with thickness: a thinner slab gives 0.3 N/m.", "The remaining notes are on the crystal's structure and ground state.", "The magnetic order is undecided, since the lowest states are too close to rank with confidence.", "The crystal has moments on Ru, which has no U, and in our tests on such compounds so narrow a gap in r²SCAN+U was typically a seventh of HSE06's.", "The ground state leaves out spin–orbit coupling, which is strong on Ru, and can change or remove the moments, and with them the order and any gap."]}, "run_times": {"this_property": ["The learned potential PET-OMat, first guess at the structure, which DFT may not use (9 atoms): 8 s on 4 vCPUs (AMD EPYC).", "The learned potential PET-OMat, screening and relaxations of candidate slabs, 3 runs (at most 96 atoms): from 2.1 min (1 face) to 7.5 min (14 faces) on 16 vCPUs (Intel Xeon), summing to 12 min.", "r²SCAN+U single point, 22 runs (spin-polarised): from 30 s (18 atoms, 168 k-points) to 37 min (108 atoms, 48 k-points, cell with vacuum) on 16 vCPUs, summing to 3.2 h.", "r²SCAN+U single point (9 atoms, 240 k-points, spin-polarised): 93 s on 4 vCPUs (Intel Xeon).", "r²SCAN+U relaxation in a fixed cell, 11 runs (spin-polarised, cell with vacuum): from 51 s (54 atoms, 15 k-points, 5 steps) to 68 min (108 atoms, 20 k-points, 18 steps) on 16 vCPUs, summing to 2.7 h.", "HSE06 single point with band energies (9 atoms, 80 k-points, bands at 9 k-points, spin-polarised): 74 s on 16 vCPUs (Intel Xeon).", "r²SCAN+U single point with band energies, 2 runs (9 atoms, bands at 1 k-point, spin-polarised): 29 s (80 k-points) and 55 s (192 k-points) on 4 vCPUs (Intel Xeon).", "r²SCAN+U single point with band energies (54 atoms, 24 k-points, bands at 22 k-points, spin-polarised, cell with vacuum): 2.9 min on 16 vCPUs (Intel Xeon).", "HSE06 single point, 4 runs (spin-polarised, cell with vacuum): from 5.4 min (36 atoms, 8 k-points) to 13 min (72 atoms, 6 k-points) on 16 vCPUs (Intel Xeon), summing to 35 min.", "Together these used 108 vCPU-hours.", "These runs were for 4 cuts of its faces together."]}}